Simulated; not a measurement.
{"formula": "Li3Mn2Cr2O8", "space_group": "P-1", "property": "band gap", "method": {"name": "HSE06, without phonons or spin–orbit coupling", "program": "dft", "known_error": "In our tests on 44 magnetic insulators of 3d metals, HSE06 missed the measured gap, mostly an edge of absorption, by 0.7 eV on average, and was usually too wide."}, "notes": ["The least direct gap is taken within one spin.", "Coordinates of k are in the reciprocal axes of the conventional cell.", "The remaining notes are on the crystal's structure and ground state.", "r²SCAN+U can choose the wrong magnetic order, or give one to a crystal that really has none."], "caution": "The crystal's structure or ground state is in some doubt; see the notes after the results.", "values": {"band_gap_eV": 2.44, "gap_type": "indirect", "valence_top_at": "Γ", "conduction_bottom_at": "zone-boundary point k = (0.5, 0.5, −0.5)", "least_direct_gap_eV": 2.8, "least_direct_gap_at": "zone-boundary point k = (0.5, 0.5, −0.5)", "sizes_of_the_largest_moments_within_atomic_spheres_μB": {"Mn": 3.35, "Cr": 2.45}}, "structure": {"cell": {"a": 5.765, "b": 5.79, "c": 5.799, "alpha": 119.77, "beta": 118.27, "gamma": 90.31}, "sites": [["Li", "1b", 0, 0, 0.5], ["Li", "1c", 0, 0.5, 0], ["Li", "1f", 0.5, 0, 0.5], ["Mn", "1e", 0.5, 0.5, 0], ["Mn", "1g", 0, 0.5, 0.5], ["Cr", "1d", 0.5, 0, 0], ["Cr", "1h", 0.5, 0.5, 0.5], ["O", "2i", 0.255, 0.7425, 0.5242], ["O", "2i", 0.2655, 0.2897, 0.5449], ["O", "2i", 0.2878, 0.7475, 0.0213], ["O", "2i", 0.2844, 0.2724, 0.0242]], "relaxed_in": "r²SCAN+U (U = 1.7 eV on Mn and 1 eV on Cr)", "starting_structure": "a calculated one from the Alexandria database"}, "ground_state": {"method": "r²SCAN+U", "program": "dft", "energy_above_hull_meV_per_atom": 32, "band_gap_eV": 1.02, "magnetic_order": "ferrimagnetic"}, "notes_on_the_results": {"notes": ["Both edges belong to the majority spin.", "The remaining notes are on the crystal's structure and ground state.", "The crystal's relaxation moved far from the starting structure.", "In rougher runs, whose k-points may differ, another magnetic order lies only 2.9 meV per Mn or Cr atom above the one that is given, and has a gap in r²SCAN+U that is about 0.3 eV wider."]}, "run_times": {"this_property": ["HSE06 single point with band energies (15 atoms, 48 k-points, bands at 6 k-points, spin-polarised): 50 s on 16 vCPUs (Intel Xeon)."]}}